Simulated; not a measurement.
{"material": "amorphous Si₆₂H₃₈ at 1.868 g/cm³", "family": "covalent amorphous films", "design": {"base": "Si", "second": "H", "second_percent": 38, "third": null, "third_percent": 0, "fourth": null, "fourth_percent": 0, "packing": 88}, "nominal_atomic_percent": {"H": 38.0, "Si": 62.0}, "method": "Learned potentials (NEPs) cooled 6 melts of about 137 atoms (starting temperature 2000 to 2500 K) at 4.3 to 340 K/ps, at the design's density. Of several coolings of each, the amorphous one of lowest energy was annealed by the learned potential PET-MAD. The amorphous ones were 6 from NEP89. r²SCAN+rVV10 then relaxed each glass's atoms at 0 K. Springs hindered gas molecules from forming while it was hot, and where there is Si they also hinder any O from bonding to C or H. The density is an input. So fast a quench leaves far more dangling bonds than a real film has, and the composition may really crystallise or unmix. VASP then calculated the cells in r²SCAN+rVV10 at one k-point, without spin. A cell counts as relaxed if no force is over 0.15 eV/Å. A learned potential proposes how the ions follow a strain or a field, and directions in which it slides are pinned. That can leave one cell's modulus a fifth too high. The moduli are Voigt's averages, an upper bound. Neighbours are counted within 0.4 Å of the sum of their covalent radii but not across four-membered rings, and their means are over the atoms other than hydrogen. The mean bond length averages each kind of bond's median, and leaves out bonds to hydrogen. The formation energy is from the elements' crystals and molecules, whose runs had their own cutoff and k-meshes, with no correction. The electrons' responses are plain r²SCAN's. The spectrum is of independent electrons on a finer mesh, with the empty bands raised by HSE06's shift. The index is at 633 nm, from ε∞ in a finite field, with that spectrum's dispersion. A defect's absorption can pull a cell's index below √ε∞.", "check_against_measurements": {"summary": "Against measurements on deposited films, at their measured densities, this method's mean error, and its root-mean-square error in a change, were: Young's modulus 15% high and 31% (9 cases, and 4 with no value); index 31% high and 76% (10 cases, and 7 with no value); dielectric constant κ 4% low and 23% (13 cases, and 1 with no value). Over amorphous materials of all sorts, they were 1% high and 2% for 50 bond lengths, and 1% high and 13% for 53 coordination numbers. The index did no better than predicting no change. No formation energy or thermal conductivity was compared.", "properties": {"Young's modulus": {"bar": "missed, with an error in a change of 31%, against a bar of 22% and 143% for predicting no change", "least_change_taken_as_resolved": "37%"}, "dielectric constant κ": {"bar": "missed, with an error in a change of 23%, against a bar of 15% and 40% for predicting no change", "least_change_taken_as_resolved": "27%"}, "mean bond length": {"bar": "missed, with an error in a change of 2.7% among films, against a bar of 2% and 22% for predicting no change", "least_change_taken_as_resolved": "4%"}, "mean coordination number": {"bar": "missed, with an error in a change of 13% (15% among films), against a bar of 10% and 69% for predicting no change", "least_change_taken_as_resolved": "17%"}}, "failed": {"refractive index": "an error in a change of 76%, against a bar of 3.5% and 18% for predicting no change"}}, "density_g_per_cm3": {"mean": 1.868, "standard_error": 0.0, "cells": 6}, "youngs_modulus_gpa": {"mean": 58.774, "standard_error": 0.945, "cells": 6}, "refractive_index": {"mean": 3.172, "standard_error": 0.072, "cells": 2}, "static_dielectric_constant": {"mean": 9.305, "standard_error": 0.119, "cells": 2}, "mean_coordination": {"mean": 3.974, "standard_error": 0.006, "cells": 6}, "mean_bond_length_angstrom": {"mean": 2.348, "standard_error": 0.002, "cells": 6}, "formation_energy_ev_per_atom": {"mean": 0.181, "standard_error": 0.003, "cells": 6}, "pressure_gpa": {"mean": 0.614, "standard_error": 0.142, "cells": 6}, "reuss_lower_bound_on_youngs_modulus_gpa": 55.157, "neighbours": {"H": {"Si": {"number": 1.003, "median_distance_angstrom": 1.491}}, "Si": {"H": {"number": 0.615, "median_distance_angstrom": 1.491}, "Si": {"number": 3.36, "median_distance_angstrom": 2.348}}}, "notes_on_the_results": {"remarks": ["Cell 1 gave no response to a field. Its gap in r²SCAN is under 0.25 eV, which is too narrow for a finite field.", "Cell 2 gave no response to a field. Its gap in r²SCAN is under 0.25 eV, which is too narrow for a finite field.", "HSE06's highest filled and lowest empty levels at Γ, which may be a defect's, lie 0.56, 0.39, 1.42, 1.48 eV apart in the cells. It puts the six levels on each side of the gap 0.43 eV further apart, on average, than r²SCAN does.", "The cells' own indices are 3.243, 3.099.", "These cells' mean spectrum absorbs at the index's wavelength (α is about 20,000 cm⁻¹), so that figure is the real part."]}, "run_times": ["melt and quenches on learned NEPs in LAMMPS, and an anneal on PET-MAD-S 1.6, 6 runs (136 to 137 atoms): 5,197 to 5,344 s each on 4 vCPUs (AMD EPYC).", "r²SCAN+rVV10 relaxation in VASP, 6 runs (136 to 137 atoms): 430 to 752 s each on 16 vCPUs (AMD EPYC, Intel Xeon).", "r²SCAN response to a field in VASP, with no result, 2 runs: 49 to 116 s each on 16 vCPUs (AMD EPYC).", "r²SCAN+rVV10 elastic constants in VASP, 6 runs (136 to 137 atoms): 609 to 1,675 s each on 16 vCPUs (AMD EPYC).", "HSE06 levels in VASP, 4 runs (136 to 137 atoms): 72 to 143 s each on 16 vCPUs (AMD EPYC, Intel Xeon).", "r²SCAN optical spectrum in VASP, 4 runs (136 to 137 atoms): 355 to 662 s each on 16 vCPUs (AMD EPYC, Intel Xeon).", "r²SCAN response to a field in VASP, 2 runs (136 to 137 atoms): 759 to 1,070 s each on 16 vCPUs (AMD EPYC).", "r²SCAN+rVV10 force constants in VASP, 2 runs (136 to 137 atoms): 711 to 903 s each on 16 vCPUs (AMD EPYC)."]}